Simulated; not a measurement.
{"formula": "Rh5Ga2Al", "space_group": "Pbam", "property": "plasma frequency and Fermi velocity", "method": {"name": "r²SCAN", "program": "The DFT code and BoltzTraP2 26.3.1", "known_error": "In our tests on 28 metals, its plasma frequencies missed the measured ones by 13% in the median and were mostly too high, most of all in the magnets Fe and FeSn, at 1.7 and 2.6 times the measured."}, "notes": ["BoltzTraP2 interpolated the bands from 2821 irreducible k-points. The sums over the Fermi surface are at 300 K, without spin–orbit coupling. The plasma frequency is Drude's, unscreened. All electrons are taken to have one mean free path λ, which isn't calculated. Correlations that make electrons heavier are left out."], "structure": {"cell": {"a": 5.222, "b": 10.087, "c": 4.138}, "sites": [["Rh", "2a", 0, 0, 0], ["Rh", "4g", 0.143, 0.2698, 0], ["Rh", "4h", 0.1658, 0.6135, 0.5], ["Ga", "4h", 0.1511, 0.8684, 0.5], ["Al", "2c", 0, 0.5, 0]], "relaxed_in": "r²SCAN", "starting_structure": "a calculated one from the Alexandria database"}, "values": {"plasma_frequency_eV": 2.81, "rms_fermi_velocity_1e5_m_per_s": 2.66, "resistivity_times_mean_free_path_1e-16_ohm_m2": 17.9, "lowest_plasma_frequency_eV": 2.14, "highest_plasma_frequency_eV": 3.31, "resistivity_times_mean_free_path_along_best_axis_1e-16_ohm_m2": 13.6, "resistivity_times_mean_free_path_along_worst_axis_1e-16_ohm_m2": 27.4}, "ground_state": {"method": "r²SCAN", "program": "dft", "energy_above_hull_meV_per_atom": 16, "magnetic_order": "none"}, "notes_on_the_results": {"notes": ["The plasma frequency is 3.31 eV along c, 2.87 along a and 2.14 along b, with a root mean square of 2.81. On their own k-mesh, these sums have 0.59 states per eV and atom at the Fermi level.", "The resistivity times λ is 13.6 × 10⁻¹⁶ Ω m² along c, 17.4 along a and 27.4 along b, with a harmonic mean of 17.9."]}, "run_times": {"this_property": ["r²SCAN single point with band energies, 13 runs (16 atoms, 210 k-points): from 13 s (bands at 75 k-points) to 41 s (bands at 320 k-points) on 16 vCPUs (AMD EPYC), summing to 6.4 min.", "BoltzTraP2, band interpolation and Boltzmann transport, 5 runs (16 atoms, 10 bands): from 5 s (75 irreducible k-points) to 70 s (2,821 irreducible k-points) on 4 vCPUs (AMD EPYC), summing to 93 s.", "Together these used 1.8 vCPU-hours."]}}